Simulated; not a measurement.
{"formula": "MgTaNbO6", "space_group": "P-31c", "property": "effective masses", "method": {"name": "r²SCAN without spin–orbit coupling or phonons, as the bare bands' conductivity masses, averaged over each edge's carriers at 300 K", "program": "The DFT code and BoltzTraP2 26.3.1", "known_error": "In our tests against HSE06 with spin–orbit coupling, r²SCAN's mean masses were 8% off for the electrons of 12 semiconductors and 13% off for the holes of nine, which were mostly too light."}, "notes": ["A carrier's mass is the harmonic mean over directions.", "The distance to the next band is the least at one k-point, among the states within 0.1 eV of the edge.", "The remaining notes are on the crystal's structure and ground state.", "In a wide-gap oxide of Ti, V, Nb, Ta, Mo or W, the gap in r²SCAN is typically 0 to 15% below the measured edge of absorption, by our tests."], "caution": "The crystal's structure or ground state is in some doubt; see the notes after the results.", "structure": {"cell": {"a": 5.186, "c": 8.999}, "sites": [["Mg", "2b", 0, 0, 0], ["Ta", "2c", "1/3", "2/3", 0.25], ["Nb", "2d", "2/3", "1/3", 0.25], ["O", "12i", 0.0005, 0.3507, 0.1332]], "relaxed_in": "r²SCAN", "starting_structure": "a calculated one from the Alexandria database"}, "values": {"electron_mass_mₑ": 2.4, "electron_masses_by_direction_mₑ": {"in the ab plane": 1.9, "along c": 5.7}, "electron_density_of_states_mass_mₑ": 4.8, "effective_density_of_conduction_states_at_300_K_per_cm3": 2.7e+20, "conduction_bottom_at": "M", "distance_to_the_next_conduction_band_eV": 0.0, "hole_mass_mₑ": 2.0, "hole_masses_by_direction_mₑ": {"in the ab plane": 6.5, "along c": 0.83}, "hole_density_of_states_mass_mₑ": 5.9, "effective_density_of_valence_states_at_300_K_per_cm3": 3.6e+20, "valence_top_at": "Γ", "distance_to_the_next_valence_band_eV": 0.0}, "ground_state": {"method": "r²SCAN", "program": "dft", "energy_above_hull_meV_per_atom": 99, "magnetic_order": "none"}, "notes_on_the_results": {"notes": ["The remaining notes are on the crystal's structure and ground state.", "Another structure of this formula, one built by analogy with a form of MnTaNbO₆, in space group P2_12_12, lies 99 meV per atom below the crystal."]}, "run_times": {"this_property": ["r²SCAN single point with band energies, 2 runs (18 atoms, 48 k-points): 5 s (bands at 1 k-point) and 15 s (bands at 40 k-points) on 4 vCPUs (AMD EPYC).", "r²SCAN single point with band energies, 4 runs (18 atoms, 48 k-points): from 16 s (bands at 258 k-points) to 22 s (bands at 320 k-points) on 16 vCPUs (AMD EPYC), summing to 76 s.", "BoltzTraP2, band interpolation and Boltzmann transport (18 atoms, 10 bands, 520 irreducible k-points): 11 s on 4 vCPUs (AMD EPYC).", "Together these used 22 vCPU-minutes."]}}